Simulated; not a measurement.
{"formula": "NaSr2BiS4", "space_group": "Imma", "property": "refractive index and optical absorption", "method": {"name": "r²SCAN+rVV10 by independent particles, moved to HSE06's gap, without excitons, local fields, phonons or spin–orbit coupling", "program": "dft", "known_error": "In our tests on 54 crystals with direct gaps over 1.2 eV, it missed the refractive index measured below the gap by 3% on average, while Abbe numbers were about a quarter too high, and absorption near the edge was often only half the measured."}, "notes": ["If p, d or f levels of Bi form a band edge, spin–orbit coupling mixes them, which can brighten a weak or forbidden transition, though not one that parity forbids, and can shrink the spread between polarisations.", "The onsets share the error of HSE06's gap. In our tests on 56 compounds of Tl, Pb or Bi, HSE06 without spin–orbit coupling missed the measured gap by 0.5 eV on average, and was usually too wide.", "Coordinates of k are in the reciprocal axes of the conventional cell.", "The remaining notes are on the crystal's structure and ground state.", "Without spin–orbit coupling, the gap in r²SCAN+rVV10 of a compound of Pb, Bi or Po can be far wider than the real one, as it is in PbTe and Bi₂Te₃.", "With spin–orbit coupling a gap in r²SCAN+rVV10 is usually too narrow, so it needn't be nearer the real one than the gap without."], "caution": "Some of these results are doubtful; see the notes after them.", "structure": {"cell": {"a": 8.257, "b": 8.379, "c": 11.624}, "sites": [["Na", "4a", 0, 0, 0], ["Sr", "4b", 0, 0, 0.5], ["Sr", "4c", 0.25, 0.25, 0.25], ["Bi", "4d", 0.25, 0.25, 0.75], ["S", "8h", 0, 0.0108, 0.7534], ["S", "8i", 0.2514, 0.25, 0.5063]], "relaxed_in": "r²SCAN+rVV10", "starting_structure": "a calculated one from the Alexandria database"}, "values": {"refractive_index_at_long_wavelengths": 2.49, "electronic_permittivity": 6.22, "refractive_index_at_589_nm": 2.7, "refractive_index_at_589_nm_by_polarisation": {"along a": 2.7, "along b": 2.62, "along c": 2.77}, "birefringence_at_long_wavelengths": 0.104, "birefringence_at_589_nm": 0.147, "abbe_number": null, "onset_of_direct_absorption_at_1_per_μm_eV": 2.8, "onset_above_band_gap_eV": 0.17, "onset_of_direct_absorption_at_10_per_μm_eV": 3.52, "direct_absorption_at_589_nm_per_μm": 0, "efficiency_of_an_ideal_solar_cell_0.5_μm_thick_by_direct_absorption_percent": 6.8}, "ground_state": {"method": "r²SCAN+rVV10", "program": "dft", "energy_above_hull_meV_per_atom": 46, "magnetic_order": "none"}, "notes_on_the_results": {"notes": ["Every transition is moved up by 0.39 eV, which makes the least direct gap 2.70 eV, as in HSE06. The band gap in HSE06 is 2.63 eV, and without phonons nothing is absorbed between the two.", "The transition across r²SCAN+rVV10's least direct gap, at a point near k = (0, 0.4, 0.4), is weak: its Kane energy 2|p|²/m is 0.12 eV, as a mean over polarisations (0.35 along a, 0.00 along b and 0.00 along c). The first transition at that point whose mean Kane energy is 1 eV or more lies 0.98 eV higher.", "Some polarisation reaches 1 per μm at 2.71 eV, and at 2.85 eV all of them do, a spread of 0.14 eV. By axis, it is first reached at 2.71 eV along a, 2.85 eV along b and 2.79 eV along c. In between, the strongest absorption falls back to 1.2 per μm, at 2.82 eV.", "Up to 10 eV, the mean ε₂, smoothed by 0.1 eV, has peaks of 13 at 4.3 eV and 4.5 at 8.5 eV.", "The mean index rises by 0.1912 from 656 to 486 nm, for an Abbe number of 8.9, which doesn't count, since the crystal absorbs at or near those wavelengths.", "Sunlight (AM1.5G) offers 4.8 mA/cm² above the band gap of 2.63 eV, of which a film 500 nm thick on a mirror, with no reflection at its front, absorbs 3.2 by direct transitions. With only the radiative loss of a perfect absorber with that gap, a film's efficiency would be 6.8%.", "Spin–orbit coupling, which is left out, narrows the least direct gap by 0.57 eV, and may move the onsets by as much. A solar cell's efficiency could be far from this one."]}, "run_times": {"this_property": ["HSE06 single point with band energies (16 atoms, 3×3×3 k-mesh, bands at 5 k-points): 11 s on 16 vCPUs (AMD EPYC).", "r²SCAN+rVV10 single point with independent-particle optics (16 atoms, 48 k-points, 162 bands, k·p interpolation between the k-points): 45 s on 4 vCPUs (AMD EPYC).", "r²SCAN+rVV10 single point with independent-particle optics (16 atoms, 48 k-points, 1 k-point for the optics, 49 empty bands): 23 s on 4 vCPUs (AMD EPYC).", "Together these used 7.5 vCPU-minutes."]}}